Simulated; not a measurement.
{"step": "Cu(CH3CH(CH2)CH3)* + H* → Cu* + CH3CH(CH3)CH3*", "abbreviations": {"CH3CH(CH2)CH3": "isobutyl, C4H9"}, "face": "θ-CuAl₂(001)", "about": "Part of a network of reactions for the thermal atomic layer deposition of CuAl2 on itself. The slab was cut from the crystal at rev-vdW-DF2's lattice (a = 6.044, c = 4.870 Å), and is 7.1 Å thick, with its lowest 55% of atoms held and Al outermost. In rev-vdW-DF2 it had the lowest surface energy of 29 endings of 9 low-index faces that aren't polar, each in its smallest cell, at chemical potentials midway between those of the film's equilibria with its two neighbouring solids. In rev-vdW-DF2's tests of this slab with Cl, CO and an adatom, a finer k-mesh than the energies' moved an energy of adsorption by up to 0.07 eV (5.8%), a wider cell (where the site was the same) by 0.02 eV (1.8%), and more held layers by 0.10 eV (8.0%), where the percentages are of those energies' mean size. The film is taken to be this form of the crystal, though it may grow in another, or be amorphous.", "method": "Plane-wave PAW DFT in our DFT code. rev-vdW-DF2 made the structures and vibrations, from starts that learned potentials proposed, and r²SCAN+rVV10, optB88-vdW and RPBE are single points on those structures. optB88-vdW is close kin to rev-vdW-DF2, so their agreement shows little, and RPBE has no dispersion, so it binds large fragments too weakly. A star marks what is adsorbed. Each fragment is alone in its cell on a clean face, where a film that grows is crowded and rough. Energies are electronic, with no zero-point energy unless they say so. The slab is Al64Cu24, with its lowest 48 atoms held, in a cell of 1.46 nm² by 27.5 Å, with a dipole correction. Its k-mesh is 3×3 for structures and 3×3 for energies, which are extrapolated from a Gaussian smearing of 0.2 eV. Each energy had a search for lower electronic states. rev-vdW-DF2's also tested for a magnet, and the other methods have spin only where it found one. Wavenumbers are with the slab held still, so by the reduced mass the stretch of a bond to one of its atoms is too low, by up to about half where that atom is much the lighter. Reactants and products are each at their lowest found, and apart, from runs that aren't among those timed here. Atoms count as bonded within 1.22 times the sum of their covalent radii plus 0.1 Å, and hollows of different stacking aren't told apart.", "search": "The learned potential PET-MAD began 18 scans and 40 guesses with the bonds half made, and refined the lowest, which it also tried at 24 other places. Another learned potential climbed from 32 copies of the lowest tops. DFT tried 4 of the lowest paths, and a lower one may exist. Moves between sites and conformers are taken to be faster than the step. One calculator jumped between all these structures, which is the likely cause of any warning on its trajectory's energy.", "known_errors": ["Against 15 barriers of small molecules on Ru, Rh, Ir and NiAl, derived from measurements (three are those of functionals that match molecular beams, one of them RPBE), the mean absolute error was 0.41 eV (46% of the mean size) in rev-vdW-DF2, 0.50 (55%) in r²SCAN+rVV10, 0.35 (39%) in optB88-vdW and 0.16 (18%) in RPBE. On average rev-vdW-DF2 put the 7 from the gas 0.56 eV (77%) too low, the 5 splittings on the surface 0.29 eV (31%) too low and the 3 recombinations 0.28 eV (22%) too high. In rev-vdW-DF2, 29 differences between them of over 0.2 eV (0.87 on average) were 58% off, and 86% had the right sign. So rev-vdW-DF2 missed our pass mark (0.2 eV and 25%, with differences under 50% off and 85% right in sign). RPBE met it. Trends between faces are barely tested. No measured case had a halogen, a precursor or a large ligand, or was on Mo or a silicide.", "In all 26 whole reactions that were checked against tabulated enthalpies (of metal halides, carbonyls and RuO₄), all four methods put the way from the gaseous precursor to the film too far uphill, by a mean 1.6 to 1.9 eV a molecule (47% to 57% of the mean size). Their spread doesn't show this error, and how it's shared among the steps is unknown.", "A random 162 steps were searched again on PET-MAD alone, about three times as hard and from another seed. In rev-vdW-DF2 its top was over 0.1 eV lower (about 14% of a typical barrier) in 24, and that much higher in 11. Only 10 of the lower ones were converged saddles that lead to the products, and those were at most 0.5 eV lower.", "As a test of the program alone, VASP made r²SCAN+rVV10 single points on the same structures for 1099 steps of smaller fragments without spin. Its barriers differed from our DFT code's by a mean 0.004 eV (0.6% of their mean size), and by at most 0.03."], "outcome": "The top is a saddle that was converged on DFT's forces, with a negative curvature along its mode. DFT relaxations from its two sides gave the structures before and after it. Those could stop at 0.05 eV/Å, so either may be a shelf and no true minimum.", "top_above_the_reactants_eV": {"rev-vdW-DF2": 0.69, "r²SCAN+rVV10": 0.57, "optB88-vdW": 0.8, "RPBE": 0.74, "range": "0.23 eV, 33% of their mean size (0.23 eV without RPBE)"}, "reaction_energy_eV": {"rev-vdW-DF2": -0.4, "r²SCAN+rVV10": -0.55, "optB88-vdW": -0.4, "RPBE": -0.44, "range": "0.15 eV, 34% of their mean size (0.15 eV without RPBE)", "signs": "agree"}, "rates": {"about": "By transition-state theory, at kT/h over the highest in free energy of the top and the two sides, with no tunnelling, diffusion or count of equivalent paths. Where two fragments meet, a constant is per site, and is to be multiplied by both coverages. The adsorbate's atoms vibrate harmonically on a rigid slab, with imaginary modes and those under 50 cm⁻¹ raised to that, which understates the entropy of what is loosely bound.", "°C": [200, 300, 400], "forward": {"rev-vdW-DF2_zero_point_change_to_the_top_eV": 0.01, "rev-vdW-DF2_prefactor_over_the_top_at_300_°C_per_s": "4.8e+12", "log10_rate_constant_per_s": {"rev-vdW-DF2": [5.3, 6.6, 7.5], "r²SCAN+rVV10": [6.5, 7.6, 8.4], "optB88-vdW": [4.1, 5.6, 6.7], "RPBE": [4.8, 6.2, 7.1], "range": [2.4, 2.0, 1.7], "range_without_RPBE": [2.4, 2.0, 1.7]}}, "backward": {"rev-vdW-DF2_zero_point_change_to_the_top_eV": -0.15, "rev-vdW-DF2_prefactor_over_the_top_at_300_°C_per_s": "7.1e+11", "log10_rate_constant_per_s": {"rev-vdW-DF2": [1.8, 3.5, 4.8], "r²SCAN+rVV10": [1.5, 3.3, 4.6], "optB88-vdW": [0.6, 2.6, 4.0], "RPBE": [0.9, 2.8, 4.2], "range": [1.2, 0.9, 0.8], "range_without_RPBE": [1.2, 0.9, 0.8]}}}, "in_rev-vdW-DF2": {"apart": {"Cu(CH3CH(CH2)CH3)*": "Cu to 4 Al and 1 Cu", "H*": "H to 1 Al", "Cu*": "Cu to 4 Al and 2 Cu", "CH3CH(CH3)CH3*": "no bond to the slab"}, "along_the_path": {"before": {"eV_against_the_top_on_the_structures_mesh": -0.81, "parting_Cu1–C2_Å": 2.05, "forming_C2–H15_Å": 3.25, "bonded": "Cu to 4 Al and 1 Cu; C to 1 Al; H to 1 Al"}, "top": {"eV_against_the_top_on_the_structures_mesh": 0.0, "parting_Cu1–C2_Å": 2.1, "forming_C2–H15_Å": 1.7, "bonded": "Cu to 4 Al and 1 Cu"}, "after": {"eV_against_the_top_on_the_structures_mesh": -0.93, "parting_Cu1–C2_Å": 2.82, "forming_C2–H15_Å": 1.13, "bonded": "Cu to 4 Al and 1 Cu"}}, "at_the_top": {"bonds_to_the_slab_Å": {"Cu1–Cu(s)": [2.37], "Cu1–Al(s)": [2.51, 2.54, 2.59, 2.6]}, "own_bonds_Å": {"Cu1–C2": 2.1, "C2–C5": 1.52, "C5–C7": 1.53, "C5–C11": 1.53, "Cu1–H15": 1.54}, "bader_charge_e": -0.88, "bader_charges_e": {"Cu1": -0.55, "C2": -0.17, "C5": 0.09, "C7": 0.02, "C11": 0.02}, "work_function_eV": {"clean": 4.06, "with_it": 3.84}, "d_band_centre_of_the_bonded_atoms_when_clean_eV": -3.8, "largest_move_of_a_slab_atom_Å": 0.2, "wavenumbers_cm-1": "1061i 34 39 70 97 111 127 140 183 231 252 343 360 367 441 569 740 783 895 941 950 969 1027 1119 1171 1172 1274 1300 1344 1361 1402 1423 1431 1443 1450 1728 2851 2905 2919 2955 2974 2982 3001 3003 3003", "structure_Å": "Cu1 0.00 0.00 1.28; C2 -0.33 0.02 3.36; H3 -1.32 0.39 3.65; H4 0.38 0.85 3.46; C5 0.08 -1.20 4.18; H6 0.05 -0.86 5.24; C7 -0.91 -2.36 4.05; H8 -0.66 -3.17 4.74; H9 -1.94 -2.04 4.26; H10 -0.88 -2.77 3.03; C11 1.51 -1.65 3.89; H12 1.59 -2.06 2.87; H13 1.82 -2.45 4.59; H14 2.23 -0.82 3.98; H15 -1.17 -0.66 2.05; Cu(s) -0.01 -0.01 -1.09; Al(s) -2.05 -1.00 0.17; Al(s) -0.92 2.10 0.07; Al(s) 0.99 -2.06 0.06; Al(s) 2.02 0.98 0.17"}}, "doubts": ["Some of these results are doubtful; see the notes after them."], "notes_on_the_results": {"doubts": ["Cu* moves distant atoms of the slab by up to 0.63 Å, so its energy may include a change of the face itself.", "The minimum just before the top, with the reactants side by side, lies 0.13 eV below them apart, so the barrier from there is that much higher."]}, "run_times": ["a search for a fragment's poses with the learned potential PET-MAD (102 atoms): 769 s on 16 vCPUs (AMD EPYC).", "a search for a step's saddles with the learned potential PET-MAD (103 atoms): 2,518 s on 16 vCPUs (Intel Xeon).", "rev-vdW-DF2 search for a saddle and its ends in our DFT code, with the learned potential PET-MAD choosing the steps, 2 runs (103 atoms): 826 to 2,393 s each on 32 vCPUs (AMD EPYC, Intel Xeon).", "rev-vdW-DF2 relaxation of a slab in our DFT code (88 atoms): 45 s on 16 vCPUs (AMD EPYC).", "rev-vdW-DF2 single point on a slab in our DFT code, with a search for lower electronic states, 3 runs (88 to 103 atoms): 40 to 1,188 s each on 16 vCPUs (AMD EPYC, Intel Xeon).", "r²SCAN+rVV10 single point on a slab in our DFT code, with a search for lower electronic states, 2 runs (88 to 103 atoms): 124 to 501 s each on 16 vCPUs (AMD EPYC, Intel Xeon).", "optB88-vdW single point on a slab in our DFT code, with a search for lower electronic states, 2 runs (88 to 103 atoms): 56 to 191 s each on 16 vCPUs (AMD EPYC, Intel Xeon).", "RPBE single point on a slab in our DFT code, with a search for lower electronic states, 2 runs (88 to 103 atoms): 32 to 47 s each on 16 vCPUs (AMD EPYC).", "searches for saddles and their ends with a learned potential, and not DFT (103 atoms): 20 s on one shared H100.", "rev-vdW-DF2 force constants of an adsorbate by finite differences in our DFT code, 3 runs (103 atoms): 785 to 4,405 s each on 16 vCPUs (AMD EPYC, Intel Xeon)."]}